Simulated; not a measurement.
{"formula": "TaCo4Zn3", "space_group": "I4/mmm", "property": "magnetic ground state among collinear orders", "method": {"name": "r²SCAN", "program": "dft", "known_error": "On metals of V to Ni other than oxides and halides in our tests, it told rightly whether a magnet has a net moment or is an antiferromagnet in 82 of 96, made strong magnets' net moments 14% too large on average, and gave moments to 13 of 22 that have no magnetic order. Its competing phases and elements may have used any of our builds. Put on one zero, their energies agreed within 0.13 meV per atom in nine of ten, but about one magnetic run in fifty ended in another state."}, "notes": ["The moments are spins alone, and a site's is that within a sphere whose radius is about 0.4 of its atom's shortest bond.", "The values with spin–orbit coupling rest on a further run, with no atom moved and the spins started along c. All the others leave it out.", "r²SCAN puts the magnetic metals Cr, Fe and Co too low in energy beside many of their compounds, so one that has been made can seem unstable, most of all where that element is among its competing phases.", "Plain r²SCAN's moments in the antiferromagnetic metals that we tested were about right where the measured ones are large, but 1 to 2 μB too high where those are about 2 μB or less. Plain r²SCAN also gives moments, small or large, to many metals that have no magnetic order."], "caution": "Some of these results are doubtful; see the notes after them.", "structure": {"cell": {"a": 4.144, "c": 11.516}, "sites": [["Ta", "2a", 0, 0, 0], ["Co", "8g", 0, 0.5, 0.1274], ["Zn", "2b", 0, 0, 0.5], ["Zn", "4e", 0, 0, 0.2527]], "relaxed_in": "r²SCAN", "starting_structure": "a calculated one from the Alexandria database"}, "values": {"magnetic_order": "antiferromagnetic", "kind_of_order_is_decided_in_this_method": true, "net_moment_μB_per_formula_unit": 0.0, "site_moments_μB": {"Co": [1.25, -1.25]}, "with_spin_orbit": {"sizes_of_spin_moments_μB": {"Co": 1.25}}, "without_it_on_the_same_k_points": {"sizes_of_spin_moments_μB": {"Co": 1.26}}, "list_of_orders": [{"order": "the ground state's order (spins opposed in all of the Co–Co pairs at 2.82 Å and 2/5 at 2.93 Å)", "energy_meV_per_magnetic_atom": -147}, {"order": "spins opposed in all of the Co–Co pairs at 2.82 Å and 1/5 at 2.93 Å", "energy_meV_per_magnetic_atom": -140}, {"order": "spins opposed in none of the Co–Co pairs at 2.82 Å and 1/5 at 2.93 Å", "energy_meV_per_magnetic_atom": -94}, {"order": "spins opposed in all of the Co–Co pairs at 2.82 Å and 4/5 at 2.93 Å", "energy_meV_per_magnetic_atom": -93}, {"order": "parallel spins", "energy_meV_per_magnetic_atom": 0}]}, "ground_state": {"method": "r²SCAN", "program": "dft", "energy_above_hull_meV_per_atom": 67}, "notes_on_the_results": {"notes": ["By their coarse meshes of k-points, the list's energies can be several meV off.", "Spins are opposed in all of the Co–Co pairs at 2.82 Å and in 2/5 at 2.93 Å.", "This is the lowest state found from 23 collinear starts. The list's distances and energies, per Co, are from rougher runs with fewer k-points, on one structure close to the final one. With the two compared states relaxed and with the full k-points, this state lies 79 meV per Co below the state without moments. The list leaves out further states, from −88 up.", "In its magnetic order, a distortion strains the crystal by up to 2.1%, which is averaged out in the structure that is given."]}}